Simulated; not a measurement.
{"formula": "Ta2C", "space_group": "Pnnm", "property": "orbital make-up of the electronic states", "method": {"name": "r²SCAN, with Löwdin's projections of the states", "program": "our DFT code", "known_error": "In our tests on 61 crystals, our DFT code and VASP agreed within 0.05 eV on a centre and 1 point on a share nine times in ten, but another choice of orbitals often changes a share by 10 to 60% of itself, and typically moves a centre by 0.1 eV, or by 0.3 for an early metal's d and 0.7 for a metal's p."}, "notes": ["Our DFT code projects the states on free atoms' orbitals, made orthogonal by Löwdin's method, and our own script averages over energy, so counts and shares are approximate.", "A shell's centre is the mean energy of the middle 80% of its filled states, over all its element's atoms, and its marks are the means around their 10% and 90% points. Its count includes its share of the bonds, so a formally empty shell has one too.", "Energies are from the Fermi level, and states are counted down to −17 eV. A shell may have gaps between its marks, so its centre is a mean and needn't be a level. Weight in a distant band can pull a mark far out, and the centre too.", "Densities of states are of both spins, and are converged to about 5%, except beside narrow peaks and in dips. Those at the Fermi level are averaged over about 0.1 eV, so beside a steep edge they take in its tail.", "The rest of the states lies in shells that aren't named, such as most elements' outer s, or in no orbital, as between the atoms. Most metals' empty p shells aren't projected on, so their neighbours' counts and shares take in part of that weight.", "These states are calculated without spin–orbit coupling, which would split Ta 5d."], "structure": {"cell": {"a": 4.902, "b": 5.511, "c": 3.06}, "sites": [["Ta", "4g", 0.2419, 0.3449, 0], ["C", "2a", 0, 0, 0]], "relaxed_in": "r²SCAN", "starting_structure": "a calculated one from the Alexandria database"}, "values": {"filled_shells": {"Ta 5d": {"electrons_per_atom": 3.9, "centre_eV": -2.91, "lower_mark_eV": -7.6, "upper_mark_eV": -0.7}, "C 2p": {"electrons_per_atom": 3.3, "centre_eV": -4.6, "lower_mark_eV": -6.5, "upper_mark_eV": -2.4}}, "states_at_the_fermi_level_per_eV_per_atom": 0.23, "mean_states_per_eV_per_atom_in_ranges_from_the_fermi_level": {"−1.5 to 0 eV": 0.56, "−0.3 to 0 eV": 0.2, "0 to 0.3 eV": 0.26, "0 to 1.5 eV": 0.35}, "shares_at_the_fermi_level_percent": {"Ta 5d": 88, "C 2p": 6, "the rest": 6}, "states_at_the_fermi_level_per_eV_per_atom_of_its_element": {"Ta 5d": 0.3, "C 2p": 0.044}}, "ground_state": {"method": "r²SCAN", "program": "our DFT code", "energy_above_hull_meV_per_atom": 44, "magnetic_order": "none"}, "notes_on_the_results": {"notes": ["Within 1.5 eV of the Fermi level the density of states, per eV and atom and averaged over about 0.1 eV, is highest (0.76) at −0.70 eV. Within 1.5 eV of the Fermi level it is lowest (0.19) at −0.15 eV.", "The remaining notes are on the crystal's structure and ground state.", "The crystal lies 44 meV per atom above another structure of this formula, a measured one (COD 8101059) in space group P-3m1."]}, "run_times": {"this_property": ["Our DFT code, r²SCAN single point with density of states (6 atoms, 588 k-points, 3,528-point k-mesh for the density of states): 9 s on 16 vCPUs (AMD EPYC)."]}}